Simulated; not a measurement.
{"formula": "ScGa3N4", "space_group": "Cm", "property": "point defect", "of": {"defect": "O on N's site", "site": ["N", "2a", 0.5645, 0, 0.242]}, "method": {"name": "r²SCAN supercell at one k-point, searched from several starting structures in PBEsol, relaxed in VASP, given its energies by single points in our DFT code, corrected for its size, and set against HSE06's band edges, with VASP's changes of energy in a larger supercell of 144 atoms", "program": "VASP 6.6.1 for the supercells' structures, with our DFT code for their energies, our DFT code for the band edges and the permittivity, and pydefect 0.10.1 for the correction", "known_error": "Twenty donors' levels were 0.15 eV from measured ones on average, but the seven deeper than 0.1 eV were 0.4 off and the worst 1.4; formation energies were 0.5 eV off for Schottky and Frenkel pairs, nearly all in halides, and a like calculation of neutral oxygen vacancies was 0.8 eV off; those tests had no larger supercell. All those tests but the oxygen vacancies' had VASP's energies for the supercells, and not our DFT code's. The cells weren't relaxed again in our DFT code, which would usually change the energies only slightly."}, "notes": ["A DX centre isn't ruled out, since the search has missed that deep state of charge −1 in other such donors. Only the nearest neighbours are listed, so longer bonds may be left out. An element's sites are numbered in the order in which the structure lists them. HSE06 often makes so wide a gap too narrow, by a few tenths of an eV or, in the widest, by over 2 eV, so levels may lie further from one edge or both than is given, and one just inside the true gap may be missed. The edges' error also passes into the formation energies of charged states, and of those with a shallow or localised carrier.", "The remaining notes are on the crystal's structure and ground state.", "The gap in r²SCAN is typically 20 to 30% too narrow, by our tests."], "caution": "Some of these results are doubtful; see the notes after them.", "values": {"host_band_gap_eV": 3.39, "stable_charges": [1, 0], "further_charges_may_be_stable": true, "transition_levels": [{"charges": "+1/0", "above_valence_band_eV": 3.36, "below_conduction_band_eV": 0.02, "kind": "shallow donor"}], "formation_energy_with_fermi_level_at_valence_band_top_eV": {"+1": -2.04, "0": 1.33, "-1": 5.25}, "formation_energy_with_fermi_level_in_mid_gap_eV": -0.34, "growth_for_these_energies": {"favours_the_defect": "most", "chemical_potentials_from_elements_at_0_K_eV": {"O": -4.39, "N": -1.31}, "in_equilibrium_with": ["the phases into which the crystal would decompose, in its place", "elemental Ga", "solid GaN from the Materials Project", "solid Sc₂O₃ from the Materials Project"]}}, "structure": {"cell": {"a": 11.922, "b": 3.263, "c": 5.664, "beta": 118.33}, "sites": [["Sc", "2a", 0, 0, 0], ["Ga", "2a", 0.2433, 0, 0.9038], ["Ga", "2a", 0.4974, 0, 0.4916], ["Ga", "2a", 0.7493, 0, 0.4161], ["N", "2a", 0.057, 0, 0.7067], ["N", "2a", 0.3067, 0, 0.3015], ["N", "2a", 0.5645, 0, 0.242], ["N", "2a", 0.8014, 0, 0.8011]], "relaxed_in": "r²SCAN", "starting_structure": "an ordered model of a disordered alloy, made by putting other elements into a structure from the Materials Project or the Crystallography Open Database and relaxing it with the learned potential PET-OMat"}, "ground_state": {"method": "r²SCAN", "program": "our DFT code", "energy_above_hull_meV_per_atom": 135, "magnetic_order": "none"}, "notes_on_the_results": {"notes": ["Charges from +1 to −1 were calculated, in a supercell of 72 atoms whose images lie 9.8 Å apart. There, at one mean-value k-point, away from Γ, VASP relaxed 38 defect structures with PBEsol, and then, with r²SCAN, the best at each charge that the defect held. A relaxation stops, often at its first step in the second functional, once it is predicted to gain under 4 meV more in the first or 8 meV in the second, and that gain is counted. One that runs out of steps may have up to 50 meV left. The size correction (after Kumagai and Oba) uses a static permittivity of 10.5 to 11.8 by axis. Each of three sites of N had its own search through the charges. The numbers here are for the site N3, on which the defect costs least in r²SCAN, to within 0.05 eV, at a charge of +1. Of the four sites that N has, only three were calculated.", "Aligned by the mean electrostatic potential, HSE06's valence-band top lies 0.54 eV below r²SCAN's, and its conduction-band bottom 0.28 eV above r²SCAN's, whose gap is 2.57 eV with the supercell's settings. Unless it is said below, a deep level stays put while those edges move, so its depth changes by that edge's shift.", "The formation energies and levels are from single points in our DFT code with r²SCAN, at the same k-point, on the structures that VASP relaxed: the perfect cell's and the defect's at charges of +1 and −1. The elements' energies are our DFT code's too, as the chemical potentials are. The structures, the spins, the orbitals that decide which states count, the band masses and the changes in the larger supercell are VASP's. So are r²SCAN's own gap and band edges above. Any other structure's energy is VASP's, plus the two codes' difference at the nearest of those charges.", "With r²SCAN, VASP also relaxed the states that are stable or nearly so in a larger supercell, of 144 atoms whose images lie 12.4 Å apart, and corrected them likewise. That changed their energies by 0.00 eV at +1. The results include those changes, while the structures and any other state's energy are the first cell's. Counting from the valence-band top, the first cell alone gave (+1/0) shallow, about 0.025 eV from the conduction-band bottom by a hydrogen-like model.", "The level (+1/0) is shallow: no deeper state of its electron was found by a search that began in PBEsol, and a hydrogen-like model with a calculated band mass of 0.22 free-electron masses binds it by roughly 0.025 eV. No negative state was found to be stable in the gap (though the crossing (+1/−1) lies only 0.25 eV inside the conduction band).", "At a charge of +1, it has 2 Ga at 1.99 to 2.02 Å and 2 Sc at 2.05 Å, where N had 2 Ga at 1.93 Å and 2 Sc at 2.03 Å.", "At a charge of −1 it or the atoms near it can rearrange, but the best such structure that was found misses being stable by 0.53 eV where it comes nearest: it has 1 Ga at 1.84 Å and 2 Sc at 1.98 Å, where N had 2 Ga at 1.93 Å and 2 Sc at 2.03 Å, and lies 1.1 Å off the site.", "These energies put the crystal 135 meV per atom above its competing phases of other formulas, so it is taken as level with them, which narrows the chemical potentials' range or fixes them.", "The levels on the other sites are only for information, and are from r²SCAN's energies in the first supercell, counted from HSE06's valence-band top. On N1 it costs 0.34 eV more in mid-gap, and has (+1/0) shallow, about 0.025 eV from the conduction-band bottom by a hydrogen-like model. On N2 it costs 0.72 eV more in mid-gap, and has (+1/0) shallow, about 0.025 eV from the conduction-band bottom by a hydrogen-like model.", "N₂ and O₂ are taken as no richer than at 1000 K and 1 bar, and all else is at 0 K. With the Fermi level less than 2.04 eV above the valence-band top its energy is below zero, so it would form until it had pushed the Fermi level back. No growth is in equilibrium with so unstable a crystal. Its own atoms' chemical potentials are on average 0.14 eV higher than those that are used, and one element's may be several times that, which would shift the formation energies, but not the levels."]}, "run_times": {"this_property": ["Our DFT code, r²SCAN single point, 4 runs: from 5 s (8 atoms, 96 k-points) to 25 s (72 atoms, 1 k-point, charged cell) on 4 vCPUs (Intel Xeon), summing to 76 s.", "Our DFT code, HSE06 single point with band energies (8 atoms, 108 k-points, bands at 4 k-points): 42 s on 16 vCPUs (AMD EPYC).", "Our DFT code, r²SCAN single point with band energies (8 atoms, 225 k-points, bands at 4 k-points): 8 s on 4 vCPUs (AMD EPYC 9R45).", "Our DFT code, r²SCAN DFPT Γ-point phonons, permittivity and Born charges with their ground state (8 atoms, 160 k-points, further k-points of its own for the field's response): 17 s on 16 vCPUs (AMD EPYC).", "pydefect, finite-size charge corrections, 40 runs: 2 to 4 s each on 4 vCPUs (AMD EPYC), summing to 1.7 min.", "Its runs, timed or not, include those on the perfect crystal, and any on an element, but not those behind its hull of competing phases."]}}